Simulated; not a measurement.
{"formula": "CuInO2", "space_group": "P6_3/mmc", "property": "electric field gradients and quadrupole couplings", "method": {"name": "r²SCAN", "program": "dft", "known_error": "In our tests on 74 crystals, 83 quadrupole couplings of various elements lay typically 10% from the measured ones, and within 25% four times in five, though small ones can be far off."}, "notes": ["The gradients are for atoms at rest. Vzz is the tensor's principal value of largest size. A coupling is the size of eQVzz/h, for the isotope's tabulated quadrupole moment Q (Stone, IAEA, INDC(NDS)-0833, 2021).", "Spin–orbit coupling is left out, which can move the gradients at and beside In. In our tests it moved some heavy elements' by next to nothing, and Bi's in Bi₂Se₃ by over half.", "The remaining notes are on the crystal's structure and ground state.", "r²SCAN binds monovalent Cu in oxides too weakly against divalent Cu and the metal, by about 0.1 eV for each Cu atom in our test against measurement. So it makes Cu₂O unstable against CuO and Cu, though the real one is stable.", "r²SCAN puts Cu's and Ag's filled d levels too high, so such a compound's gap is typically 0.8 to 1.5 eV too narrow, and can close."], "values": {"sites": {"Cu": {"Vzz_1e21_V_per_m2": -8.62, "asymmetry": 0.0, "Vzz_axis": "along c (towards a neighbouring O)", "isotope": "63Cu", "quadrupole_coupling_size_MHz": 45.9, "highest_NQR_line_MHz": 22.9}, "In": {"Vzz_1e21_V_per_m2": 7.78, "asymmetry": 0.0, "isotope": "115In", "quadrupole_coupling_size_MHz": 145, "highest_NQR_line_MHz": 24.2}, "O": {"Vzz_1e21_V_per_m2": 1.51, "asymmetry": 0.0, "isotope": "17O", "quadrupole_coupling_size_MHz": 0.937, "highest_NQR_line_MHz": 0.281}}}, "structure": {"cell": {"a": 3.307, "c": 11.545}, "sites": [["Cu", "2c", "1/3", "2/3", 0.25], ["In", "2a", 0, 0, 0], ["O", "4f", "1/3", "2/3", 0.0916]], "relaxed_in": "r²SCAN", "starting_structure": "a calculated one from the Open Quantum Materials Database"}, "ground_state": {"method": "r²SCAN", "program": "dft", "energy_above_hull_meV_per_atom": 21, "magnetic_order": "none"}, "notes_on_the_results": {"notes": ["By Löwdin's projections, Cu's d orbitals hold 9.65 electrons, and dxy + dx²−y² − (dxz + dyz)/2 − dz² is +0.31, with z along the axis of Vzz. These counts move charge from anions to cations, so they compare only between sites with like neighbours, and to about 0.03 electron. A positive imbalance makes Vzz more positive, but uneven p orbitals, which aren't counted, often outweigh it."]}, "run_times": {"this_property": ["r²SCAN single point with electric field gradients (8 atoms, 484 k-points): 9 s on 4 vCPUs (AMD EPYC).", "r²SCAN single point (8 atoms, 484 k-points): 9 s on 4 vCPUs (AMD EPYC).", "Together these used 72 vCPU-seconds."]}}